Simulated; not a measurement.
{"formula": "BaCaTe4", "space_group": "P4/nbm", "property": "point defect", "of": {"defect": "Ba vacancy"}, "method": {"name": "HSE06 supercell at one k-point, with the atoms held where r²SCAN+rVV10 left them after a search in PBEsol, and corrected for its size", "program": "VASP 6.6.1, with our DFT code for the band gap and the permittivities, and pydefect 0.10.1 for the correction", "known_error": "This sort of defect wasn't checked systematically, but donors' levels deeper than 0.1 eV were 0.3 eV from measured ones on average, and anion vacancies' 0.5 eV."}, "notes": ["Charges from +2 to −2 were calculated, in a supercell of 48 atoms whose images lie 13.0 Å apart. There, at one mean-value k-point, away from Γ, VASP relaxed ten defect structures with PBEsol, and then, with r²SCAN+rVV10, the best at each charge that the defect held. A relaxation stops, often at its first step in the second functional, once it is predicted to gain under 4 meV more in the first or 8 meV in the second, and that gain is counted. One that runs out of steps may have up to 50 meV left. The size correction (after Kumagai and Oba) uses a static permittivity of 10.6 to 14.0 by axis."], "caution": "Some of these results are doubtful; see the notes after them.", "structure": {"origin_choice": 2, "cell": {"a": 7.005, "c": 8.461}, "sites": [["Ba", "2a", 0.25, 0.25, 0], ["Ca", "2b", 0.25, 0.25, 0.5], ["Te", "8m", 0.1091, 0.8909, 0.2734]], "relaxed_in": "r²SCAN+rVV10", "starting_structure": "a calculated one from the Alexandria database"}, "values": {"host_band_gap_eV": 0.85, "stable_charges": null, "transition_levels": [{"charges": "0/-1", "above_valence_band_eV": null, "below_conduction_band_eV": null}, {"charges": "-1/-2", "above_valence_band_eV": null, "below_conduction_band_eV": null}]}, "ground_state": {"method": "r²SCAN+rVV10", "program": "our DFT code", "energy_above_hull_meV_per_atom": 34, "magnetic_order": "none"}, "notes_on_the_results": {"notes": ["VASP then ran HSE06 on one of the defect's structures and on the perfect cell, with the atoms held. Those are the states that were stable in r²SCAN or might become so, and the hybrid hasn't tested any other charge. The valence-band top is the perfect cell's highest level, moved by r²SCAN's step from its k-point to the true top, and the gap of 0.9 eV is HSE06's by our DFT code. These values leave out spin–orbit coupling, which narrows the ground state's gap by 0.05 eV.", "As the Fermi level rises through the gap, the defect's charge seems to go from 0 to −1, then −2. (0/−1) isn't settled: at a charge of 0, a further hole may well be held like the one before it, but this method can't show by how much. (−1/−2) isn't settled: at a charge of −1, its hole might trap itself in so polar a crystal, and no distortion that would trap it was calculated. It isn't known whether the defect can turn positive.", "Counting from the valence-band top, the study from r²SCAN+rVV10's energies, in the same gap, has (0/−1) not settled; (−1/−2) not settled. Not all of that study's levels are settled.", "At a charge of −2, its 8 nearest Te (at first 3.56 Å away) move by under 0.05 Å on average, and its 2 nearest Ca (at first 4.23 Å away) move about 0.05 Å inwards.", "The study in r²SCAN has these doubts, which the hybrid hasn't tested. Two or more of the vacancy's holes can bond the anions around it in many ways, and the search began from few of those. In our tests on cations' vacancies a wider one lowered some states by over 1 eV, and changed the stable charges of 25 of 38, mostly by adding a positive one low in the gap. So at the charges that hold that many holes the energy may be too high, and a stable charge or a level may be missing or wrong.", "The remaining notes are on the crystal's structure and ground state.", "In r²SCAN+rVV10, a gap as narrow as this crystal's is often half the real one, or less."]}, "run_times": {"this_property": ["Our DFT code, r²SCAN single point, 2 runs (12 atoms): 8 s (36 k-points) and 15 s (96 k-points) on 4 vCPUs.", "Our DFT code, r²SCAN single point with band energies, 3 runs (12 atoms): from 11 s (54 k-points, bands at 4 k-points) to 2.0 min (64 k-points, bands at 39 k-points) on 4 vCPUs, summing to 2.4 min.", "Our DFT code, HSE06 single point with band energies (12 atoms, 32 k-points, bands at 1 k-point): 91 s on 16 vCPUs (Intel Xeon 6975P-C).", "Our DFT code, r²SCAN DFPT Γ-point phonons, permittivity and Born charges with their ground state (12 atoms, 64 k-points, further k-points of its own for the field's response): 81 s on 16 vCPUs (AMD EPYC).", "pydefect, finite-size charge corrections, 11 runs: 2 to 4 s each on 4 vCPUs, summing to 27 s.", "Its runs, timed or not, include those on the perfect crystal, and the semilocal search for the defect's structures."]}}